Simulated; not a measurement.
{"formula": "Cs2GeF6", "space_group": "Fm-3m", "property": "band gap", "method": {"name": "HSE06, without phonons or spin–orbit coupling, but for the values that name the coupling", "program": "dft"}, "values": {"band_gap_eV": 8.75, "gap_type": "direct", "valence_top_at": "Γ", "conduction_bottom_at": "Γ", "least_direct_gap_eV": 8.75, "band_gap_with_spin_orbit_eV": 8.74}, "structure": {"cell": {"a": 8.977}, "sites": [["Cs", "8c", 0.25, 0.25, 0.25], ["Ge", "4a", 0, 0, 0], ["F", "24e", 0.2013, 0, 0]], "relaxed_in": "r²SCAN", "starting_structure": "a measured one from the Crystallography Open Database"}, "ground_state": {"method": "r²SCAN", "program": "dft", "energy_above_hull_meV_per_atom": 0, "band_gap_eV": 7.37, "magnetic_order": "none"}, "notes_on_the_results": {"notes": ["The gap with spin–orbit coupling is HSE06's, less the 0.01 eV that the coupling takes from the gap in r²SCAN on this structure."], "on_the_method": {"known_error": "In our tests on 19 halides to which it gave over 6 eV, HSE06 was 2 eV narrower than the measured gap on average."}}, "run_times": {"this_property": ["HSE06 single point with band energies (9 atoms, 3×3×3 k-mesh, bands at 3 k-points): 8 s on 16 vCPUs (AMD EPYC).", "r²SCAN+SOC single point with band energies (9 atoms, 4×4×4 k-mesh, with a search for the band edges over many further k-points): 7 s on 16 vCPUs (AMD EPYC).", "Together these used 4.0 vCPU-minutes.", "Of these, the runs added for a study of the band edges with spin–orbit coupling (methods run: r²SCAN+SOC) used 1.9 vCPU-minutes.", "A calculation may also rest on runs that weren't added for it."]}}